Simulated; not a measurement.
{"formula": "V4WRu5", "space_group": "P4/mmm", "property": "electric field gradients and quadrupole couplings", "method": {"name": "r²SCAN", "program": "dft", "known_error": "In our tests on 74 crystals, none a known magnet or with a U, 83 quadrupole couplings lay typically 10% from the measured ones, but small ones can be far off, and in four salts with nearly degenerate d orbitals Fe's Mössbauer splittings were mostly 1.6 to 3 times too large."}, "notes": ["The gradients are for atoms at rest. Vzz is the tensor's principal value of largest size. A coupling is the size of eQVzz/h, for the isotope's tabulated quadrupole moment Q (Stone, IAEA, INDC(NDS)-0833, 2021). A site's number counts its element's sites in the structure's order.", "Spin–orbit coupling is left out, which can move the gradients at and beside W. In our tests it moved some heavy elements' by next to nothing, and Bi's in Bi₂Se₃ by over half.", "We haven't compared a gradient at W with measurement, so the known error doesn't cover it.", "The gradients are those of the magnetic state, whose order, uneven filling of the orbitals or slight distortion can give a site a gradient or an asymmetry that the structure's symmetry forbids. Where it makes a site's atoms differ, the largest is given. An NQR line leaves out the hyperfine field of that order, which would split it.", "The remaining notes are on the crystal's structure and ground state.", "r²SCAN can give a metal moments that are too large, or that the real one lacks, and can choose the wrong order."], "caution": "Some of these results are doubtful; see the notes after them.", "structure": {"cell": {"a": 2.934, "c": 15.884}, "sites": [["V", "2g", 0, 0, 0.2082], ["V", "2g", 0, 0, 0.4032], ["W", "1a", 0, 0, 0], ["Ru", "1d", 0.5, 0.5, 0.5], ["Ru", "2h", 0.5, 0.5, 0.1189], ["Ru", "2h", 0.5, 0.5, 0.3072]], "relaxed_in": "r²SCAN", "starting_structure": "a calculated one from the Alexandria database"}, "values": {"sites": {"V1": {"Vzz_1e21_V_per_m2": 1.06, "asymmetry": 0.0, "Vzz_axis": "along c", "isotope": "51V", "quadrupole_coupling_size_MHz": 1.34, "highest_NQR_line_MHz": 0.286}, "V2": {"Vzz_1e21_V_per_m2": 0.44, "asymmetry": 0.0, "Vzz_axis": "along c", "isotope": "51V", "quadrupole_coupling_size_MHz": 0.549, "highest_NQR_line_MHz": 0.118}, "W": {"Vzz_1e21_V_per_m2": 1.15, "asymmetry": 0.0}, "Ru1": {"Vzz_1e21_V_per_m2": 4.07, "asymmetry": 0.0, "isotope": "101Ru", "quadrupole_coupling_size_MHz": 45.3, "highest_NQR_line_MHz": 13.6}, "Ru2": {"Vzz_1e21_V_per_m2": -3.3, "asymmetry": 0.0, "isotope": "101Ru", "quadrupole_coupling_size_MHz": 36.8, "highest_NQR_line_MHz": 11.0}, "Ru3": {"Vzz_1e21_V_per_m2": 3.13, "asymmetry": 0.0, "isotope": "101Ru", "quadrupole_coupling_size_MHz": 34.8, "highest_NQR_line_MHz": 10.4}}}, "ground_state": {"method": "r²SCAN", "program": "dft", "energy_above_hull_meV_per_atom": 68, "magnetic_order": "ferromagnetic", "kind_of_order_is_decided_in_this_method": false}, "notes_on_the_results": {"notes": ["By Löwdin's projections, V1's d orbitals hold 3.81 electrons, and dxy + dx²−y² − (dxz + dyz)/2 − dz² is +0.04, with z along the axis of Vzz; V2's d orbitals hold 3.82 electrons, and dxy + dx²−y² − (dxz + dyz)/2 − dz² is +0.01, with z along the axis of Vzz. These counts move charge from anions to cations, so they compare only between sites with like neighbours, and to about 0.03 electron. A positive imbalance makes Vzz more positive, but uneven p orbitals, which aren't counted, often outweigh it.", "At W, Ru1, Ru2 and Ru3, a coarser mesh of k-points may change the gradient by up to a quarter, or by 0.04 × 10²¹ V/m² where it is small.", "The remaining notes are on the crystal's structure and ground state.", "The magnetic order is undecided, since the lowest states are too close to rank with confidence."]}, "run_times": {"this_property": ["r²SCAN single point with electric field gradients, 2 runs (10 atoms, spin-polarised): 31 s (1,350 k-points) and 75 s (2,904 k-points) on 16 vCPUs (AMD EPYC).", "r²SCAN single point (10 atoms, 676 k-points, spin-polarised): 20 s on 16 vCPUs (AMD EPYC).", "Together these used 34 vCPU-minutes."]}}